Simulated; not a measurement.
{"formula": "Cs2SrNpO6", "space_group": "Fm-3m", "property": "optical response and colour of a metal", "method": {"name": "r²SCAN", "program": "dft", "known_error": "In our tests on 21 metals, its reflectance near 633 nm missed the measured one by 4 percentage points in the median, but by 19 to 28 in copper, TiN and AuAl₂, and in an earlier test by 38 in VN."}, "notes": ["The spectrum is that of independent particles, without local fields or spin–orbit coupling. The free electrons' damping isn't calculated, but taken as 0.1 eV. The transitions between bands are smeared by 0.1 eV, and their lifetimes, which would smooth peaks and dips, are left out.", "A reflectance is a flat surface's at normal incidence, and the colour is that of its mirror reflection in daylight. They and ε are means over polarisations. The film is free-standing and has that mean ε, and the sunlight is AM1.5G. The sphere is far smaller than the wavelength, and a value for a range is a mean over photon energy.", "These are the figures of the magnetic order that is given, and can change much with that order. The plasma energy and colour can be far off if the moments are false. Correlation, which makes the electrons of a narrow f band heavier, is left out, so the real plasma energies are probably lower. r²SCAN misplaces the f levels of Np, so the transitions from or to them are unreliable.", "The lowest plasmon is taken as the first energy at which ε₁ rises through zero with an ε₂ under 2, or under 5 if that zero is sharp. The strongest peak of energy loss can lie far higher.", "The remaining notes are on the crystal's structure and ground state.", "Without a U, r²SCAN can turn an insulating oxide or halide with moments into a metal.", "r²SCAN can give a metal moments that are too large, or that the real one lacks, and can choose the wrong order."], "caution": "The crystal's structure or ground state is in some doubt; see the notes after the results.", "values": {"unscreened_plasma_energy_of_free_electrons_eV": 0.79, "lowest_plasmon_eV": 0.8, "interband_onset_eV": null, "width_of_clear_window_above_plasmon_eV": 0.87, "reflectance_percent": {"450 nm": 24, "550 nm": 17, "633 nm": 13, "650 nm": 13}, "permittivity_at_633_nm": {"ε1": 4.5, "ε2": 0.54}, "interband_ε2": {"0.5 eV": 4.4, "0.75 eV": 0.4, "1 eV": 0.0, "1.25 eV": 0.0, "1.5 eV": 0.09, "2 eV": 0.43, "3 eV": 4.8, "5 eV": 2.2}, "colour_CIELAB": {"L*": 48, "a*": -1, "b*": -11, "C*": 11}, "sunlight_absorbed_by_an_opaque_piece_percent": 82, "daylight_through_a_10_nm_film_percent": 84, "absorption_of_a_small_sphere_in_water_um2_per_um3": {"400 to 700 nm": 7.4, "700 to 1350 nm": 0.71}, "mean_interband_ε2_from_800_to_2500_nm": 0.44}, "structure": {"cell": {"a": 9.04}, "sites": [["Cs", "8c", 0.25, 0.25, 0.25], ["Sr", "4a", 0, 0, 0], ["Np", "4b", 0.5, 0.5, 0.5], ["O", "24e", 0.2795, 0, 0]], "relaxed_in": "r²SCAN", "starting_structure": "a calculated one from the Alexandria database"}, "ground_state": {"method": "r²SCAN", "program": "dft", "energy_above_hull_meV_per_atom": 95, "magnetic_order": "ferromagnetic", "kind_of_order_is_decided_in_this_method": false}, "notes_on_the_results": {"notes": ["With the transitions between bands, the lowest plasmon lies at 0.80 eV, where the mean ε₁ rises through zero and ε₂, with the free electrons' part, is 0.30.", "Up to 8 eV, the mean ε₂ of the transitions between bands has local peaks of 1.3 at 1.8 eV, 5.7 at 3.1 eV, 4.5 at 6.0 eV and 4.4 at 7.3 eV. It is already over 1 at 0.3 eV, the lowest energy that is looked at, so no onset is given. But it falls under 1 higher up. Counting only energies below 5 eV, it stays there longest from 0.66 eV, and that stretch ends at 1.67 eV. It stays under 1 from the plasmon up to 1.67 eV, which is a clear window of 0.87 eV.", "Between 0.5 and 5 eV, a small sphere of it in water absorbs with its most prominent peak at 0.64 eV, where its cross-section for each volume is 47 μm² per μm³ and ε is −3.2 + 1.3i. The sphere's plasmon needs ε₁ near −3.5 and a small ε₂.", "The remaining notes are on the crystal's structure and ground state.", "The magnetic order is undecided, since the lowest states are too close to rank with confidence.", "Spin–orbit coupling takes the ground state's density of states at the Fermi level from 1.06 to 0.79 per eV per atom. So large a change may come from a sharp peak, and is then unreliable."]}, "run_times": {"this_property": ["r²SCAN single point with independent-particle optics (10 atoms, 8×8×8 k-mesh, 72 empty bands, k·p interpolation between the k-points, spin-polarised): 22 min on 4 vCPUs (Intel Xeon)."]}}